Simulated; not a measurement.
{"formula": "ScNbCo2Bi2", "space_group": "Pmn2_1", "property": "Seebeck coefficient against doping and temperature", "of": {"carriers": "electrons"}, "method": {"name": "Boltzmann equation at a constant relaxation time, on HSE06's bands with spin–orbit coupling, as our own script fitted them to its levels and r²SCAN's", "program": "The DFT code and BoltzTraP2 26.3.1", "known_error": "In our tests on 16 doped crystals with gaps under 1 eV in r²SCAN, it missed 66 measured coefficients by 20 μV/K in the median, and nine in ten by under 70. Our checks add no k-points between the lines that a note describes, so a value can occasionally be off by several times what they show, above all where many bands cross near an edge, as in a supercell."}, "notes": ["In an intermetallic compound of a transition metal, HSE06 can make the gap far too wide.", "Each mass is that of one parabolic band with as many electrons and the same conductivity or Seebeck coefficient. Those are of the electrons alone, and count the undoped crystal's own among them.", "The values without an axis are for grains of all orientations side by side.", "While one sign of carrier conducts, the coefficient depends on how the relaxation time changes with energy, and not on its length. The second set of values has scattering in proportion to the density of states, which in doped crystals missed measurements by more, nearly always falling short, and sometimes had the wrong sign.", "Doping only moves the Fermi level in the static crystal's bands, which is crude at 10²¹ per cm³. Phonon drag and polarons are left out, and whether the crystal can be so doped or so heated isn't calculated.", "The remaining notes are on the crystal's structure and ground state.", "r²SCAN puts the magnetic metals Cr, Fe and Co too low in energy beside many of their compounds, so one that has been made can seem unstable, most of all where that element is among its competing phases."], "caution": "Some of these results are doubtful; see the notes after them.", "values": {"net_doping_per_cm3": [1e+18, 1e+19, 1e+20, 1e+21], "seebeck_coefficient_microvolt_per_K": {"300 K": [-613, -416, -228, -75], "600 K": [-706, -508, -312, -130], "900 K": [-498, -550, -357, -167]}, "seebeck_coefficient_with_scattering_by_density_of_states_microvolt_per_K": {"300 K": [-527, -332, -165, -46], "600 K": [-642, -445, -254, -90], "900 K": [-239, -491, -305, -125]}, "seebeck_coefficient_by_axis_microvolt_per_K": {"a": {"300 K": [-611, -414, -229, -81], "600 K": [-710, -513, -317, -134], "900 K": [-350, -549, -359, -167]}, "b": {"300 K": [-623, -426, -236, -67], "600 K": [-702, -504, -306, -118], "900 K": [-636, -541, -344, -151]}, "c": {"300 K": [-610, -412, -224, -76], "600 K": [-705, -507, -311, -134], "900 K": [-562, -556, -362, -175]}}, "conductivity_over_relaxation_time_1e18_per_ohm_m_s": {"300 K": [0.022, 0.22, 2.2, 23], "600 K": [0.022, 0.22, 2.2, 21], "900 K": [0.03, 0.21, 2.1, 20]}, "conductivity_over_relaxation_time_by_axis_1e18_per_ohm_m_s": {"a": {"300 K": [0.021, 0.21, 2.1, 23], "600 K": [0.022, 0.22, 2.2, 22], "900 K": [0.033, 0.21, 2.1, 20]}, "b": {"300 K": [0.015, 0.16, 1.6, 17], "600 K": [0.016, 0.16, 1.6, 15], "900 K": [0.019, 0.15, 1.5, 13]}, "c": {"300 K": [0.029, 0.29, 2.9, 28], "600 K": [0.028, 0.28, 2.8, 27], "900 K": [0.037, 0.27, 2.7, 26]}}, "undoped_seebeck_coefficient_microvolt_per_K": {"600 K": 73, "900 K": -8}, "undoped_seebeck_coefficient_with_scattering_by_density_of_states_microvolt_per_K": {"600 K": 500, "900 K": 274}, "undoped_seebeck_coefficient_by_axis_microvolt_per_K": {"a": {"600 K": 401, "900 K": 214}, "b": {"600 K": -624, "900 K": -389}, "c": {"600 K": -119, "900 K": -139}}, "undoped_conductivity_over_relaxation_time_1e18_per_ohm_m_s": {"600 K": 0.00044, "900 K": 0.021}, "undoped_conductivity_over_relaxation_time_by_axis_1e18_per_ohm_m_s": {"a": {"600 K": 0.00067, "900 K": 0.031}, "b": {"600 K": 0.00018, "900 K": 0.0098}, "c": {"600 K": 0.00047, "900 K": 0.024}}, "undoped_carriers_of_each_sign_per_cm3": {"600 K": 8900000000000000.0, "900 K": 4.9e+17}, "fermi_level_above_the_conduction_band_bottom_eV": {"300 K": [-0.11, -0.05, 0.02, 0.15], "600 K": [-0.28, -0.16, -0.04, 0.13], "900 K": [-0.46, -0.3, -0.12, 0.1]}, "conductivity_mass_in_electron_masses": {"300 K": [1.3, 1.3, 1.3, 1.2], "600 K": [1.3, 1.3, 1.3, 1.3], "900 K": [1.4, 1.4, 1.4, 1.4]}, "seebeck_mass_in_electron_masses": {"300 K": [2.5, 2.5, 2.6, 2.6], "600 K": [2.6, 2.6, 2.6, 2.5], "900 K": [2.5, 2.5, 2.5, 2.4]}, "highest_power_factor_over_relaxation_time_1e10_W_per_m_K2_s": {"300 K": 15, "600 K": 37, "900 K": 55}, "doping_at_that_power_factor_per_cm3": {"300 K": 4e+20, "600 K": 7e+20, "900 K": 1e+21}, "seebeck_coefficient_at_that_power_factor_microvolt_per_K": {"300 K": -127, "600 K": -152, "900 K": -167}, "gap_of_these_bands_eV": 1.01}, "structure": {"cell": {"a": 4.323, "b": 8.624, "c": 6.109}, "sites": [["Sc", "2a", 0, 0.1251, 0], ["Nb", "2a", 0, 0.6251, 0.0271], ["Co", "2a", 0, 0.3864, 0.2817], ["Co", "2a", 0, 0.8574, 0.2451], ["Bi", "2a", 0, 0.1213, 0.5], ["Bi", "2a", 0, 0.6283, 0.5297]], "relaxed_in": "r²SCAN", "starting_structure": "a calculated one from the Open Quantum Materials Database"}, "ground_state": {"method": "r²SCAN", "program": "dft", "energy_above_hull_meV_per_atom": 57, "magnetic_order": "none"}, "notes_on_the_results": {"notes": ["The bands are r²SCAN's, corrected by a fit to HSE06's own levels at 51 k-points. Near the edges the fit misses a point that is left out of it by about 10 meV, on average.", "The bands have a gap of 1.01 eV, against a gap of 0.85 eV in r²SCAN with spin–orbit coupling.", "Within 0.3 eV of their bottom, the conduction bands have minima at the zone-boundary point k = (0.5, 0, 0) (one valley), at the zone-boundary point k = (0.5, 0, 0) (one valley, 0.02 eV higher), at Γ (one valley, 0.05 eV higher), at a point near k = (0.3, 0.5, 0) (2 valleys, in one spin–orbit branch, 0.24 eV higher) and further off at other points. Here k is in the reciprocal axes of the conventional cell. Valleys with a barrier of under 15 meV between them count as one. Where the coupling parts the spins, a valley that is named for a point may lie beside it. Where two bands cross, the interpolation can make the crossing look like a valley.", "The sums count the calculated bands' states within 1.2 eV of the band edges, with BoltzTraP2's limit on the Fermi function's argument (fd._FD_XMAX) set to 60. For the second set, our script finds the mean squared velocity at each energy in bins of 0.005 meV, on up to eight randomly shifted k-meshes.", "BoltzTraP2 interpolated the bands from 619 k-points that symmetry leaves distinct, and misses further points near the edges by about 2 meV. The crystal's lattice planes lie up to 8.6 Å apart, so each k-point near a band edge was put on a line of 12 across the zone, at right angles to those planes. As a check, the sums were repeated with lines of half as many, and with a Fourier series that is smoother from one line to the next, each time with other random shifts. That changes the given tables of Seebeck coefficients and conductivities by 4% or less, with a coefficient's size taken as at least 86 μV/K and at most 500.", "The undoped crystal's own electrons and holes change the coefficient by 10 μV/K or more up to 10¹⁸ per cm³ at 900 K, and the second set's often at heavier doping and lower temperature too. Those values hang on the gap, and on giving electrons and holes the same relaxation time.", "The undoped values hang on the gap, and the coefficient above all on the assumption that electrons and holes have the same relaxation time. At 900 K the two sets disagree even in its sign, so the bands alone don't settle it. At 600 K they hold only for a perfect crystal, since a real one's defects can outnumber so few carriers. At 300 K so few carriers cross the gap that they aren't given.", "The highest power factor is sought among the dopings of 10¹⁷ to 10²¹ per cm³ that give the coefficient the carriers' own sign, and leave the Fermi level within 0.5 eV of the gap. At 900 K it is still rising at one of those limits.", "The remaining notes are on the crystal's structure and ground state.", "Spin–orbit coupling narrows the gap in r²SCAN little, if at all. In our tests on such compounds of Pb, Bi or Po, that gap was typically 20 to 30% narrower than HSE06's, which may itself be too wide."]}, "run_times": {"this_property": ["r²SCAN+SOC single point with band energies, 7 runs (12 atoms, 90 k-points): from 29 s (bands at 14 k-points) to 93 s (bands at 49 k-points) on 16 vCPUs, summing to 6.5 min.", "Gaussian-process model of a hybrid's correction to the bands, 4 runs: 2 to 3 s each on 4 vCPUs (AMD EPYC), summing to 9 s.", "HSE06+SOC single point with band energies, 4 runs (12 atoms, 16 k-points, light settings): from 3.5 min (bands at 12 k-points) to 8.3 min (bands at 9 k-points) on 16 vCPUs, summing to 24 min.", "r²SCAN+SOC single point with band energies, 5 runs (12 atoms, 90 k-points, bands at 71 k-points): 95 s to 1.9 min each on 16 vCPUs (Intel Xeon), summing to 8.4 min.", "BoltzTraP2, band interpolation and Boltzmann transport, 3 runs (12 atoms, 30 bands): from 43 s (437 irreducible k-points) to 48 s (619 irreducible k-points) on 4 vCPUs (AMD EPYC), summing to 2.2 min.", "BoltzTraP2, band interpolation and search for valleys (12 atoms, 30 bands, 270 irreducible k-points): 4 s on 4 vCPUs (AMD EPYC).", "Together these used 11 vCPU-hours."]}}